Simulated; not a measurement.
{"formula": "CmTa2O7", "space_group": "C2/m", "property": "magnetic ground state among collinear orders", "method": {"name": "r²SCAN", "program": "dft", "known_error": "On compounds of Ce, Yb and the actinides in our tests, it told rightly whether a magnet has a net moment or is an antiferromagnet in 29 of 41, and gave moments to 30 of 43 that have no magnetic order."}, "notes": ["The moments are spins alone, and a site's is that within a sphere whose radius is about 0.4 of its atom's shortest bond.", "A label such as O3 counts that element's sites, in the structure's order.", "The values with spin–orbit coupling rest on a further run, with no atom moved and the spins started along c. All the others leave it out.", "The polarisation is averaged over about 0.1 eV.", "Nearly all the compounds of Cm from which the hull is built are copies of like elements' compounds, so a missing competing phase is likelier than usual.", "A partly filled 5f shell has several states in r²SCAN, and a calculation can end in one that is up to 0.1 eV per atom above the lowest, with another gap and another ranking of the magnetic orders.", "The moments on curium are the spins alone, without the orbital moment, which opposes the spin and is usually as large or larger. The real moments on curium, and their order, may be quite different, or they may vanish.", "Without a U, r²SCAN can turn an insulating oxide or halide with moments into a metal.", "r²SCAN can choose the wrong magnetic order in a metal."], "caution": "Some of these results are doubtful; see the notes after them.", "values": {"magnetic_order": "ferromagnetic", "kind_of_order_is_decided_in_this_method": false, "net_moment_μB_per_formula_unit": 6.0, "magnetisation_T": 0.57, "site_moments_μB": {"Cm": 6.04, "O3": -0.13, "O4": -0.28, "O6": -0.04}, "spin_polarisation_at_fermi_level_percent": 100, "whole_band_gap_of_the_insulating_spin_eV": 3.32, "with_spin_orbit": {"sizes_of_spin_moments_μB": {"Cm": 5.8, "O": {"from": 0.01, "to": 0.25}}, "net_spin_moment_μB_per_formula_unit": 5.83}, "without_it_on_the_same_k_points": {"sizes_of_spin_moments_μB": {"Cm": 6.04, "O": {"from": 0.01, "to": 0.28}}, "net_spin_moment_μB_per_formula_unit": 6.0}, "list_of_orders": [{"order": "parallel spins", "energy_meV_per_magnetic_atom": 0}, {"order": "spins opposed in none of the Cm–Cm pairs at 3.84 Å, none at 4.01 Å, all at 5.82 Å and none at 6.29 Å", "energy_meV_per_magnetic_atom": 2.5}, {"order": "spins opposed in none of the Cm–Cm pairs at 3.84 Å, none at 4.01 Å, none at 5.82 Å and all at 6.29 Å", "energy_meV_per_magnetic_atom": 4.2}, {"order": "spins opposed in none of the Cm–Cm pairs at 3.84 Å, half at 4.01 Å, half at 5.82 Å and none at 6.29 Å", "energy_meV_per_magnetic_atom": 35}, {"order": "spins opposed in all of the Cm–Cm pairs at 3.84 Å, half at 4.01 Å, half at 5.82 Å and all at 6.29 Å", "energy_meV_per_magnetic_atom": 63}]}, "structure": {"cell": {"a": 15.541, "b": 3.841, "c": 8.221, "beta": 96.48}, "sites": [["Cm", "4i", 0.1915, 0, 0.1717], ["Ta", "4i", 0.3916, 0, 0.5228], ["Ta", "4i", 0.4282, 0, 0.1303], ["O", "4i", 0.0911, 0, 0.8919], ["O", "4i", 0.1078, 0, 0.4266], ["O", "4i", 0.3001, 0, 0.6654], ["O", "4i", 0.3014, 0, 0.9935], ["O", "4i", 0.3329, 0, 0.3067], ["O", "4i", 0.4441, 0, 0.8887], ["O", "4i", 0.4862, 0, 0.3592]], "relaxed_in": "r²SCAN", "starting_structure": "a guess, made by putting other elements into another crystal's structure, with its cell estimated from like compounds, by learned potentials and a fit to DFT's volumes"}, "ground_state": {"method": "r²SCAN", "program": "dft", "energy_above_hull_meV_per_atom": 86}, "notes_on_the_results": {"notes": ["By their coarse meshes of k-points, the list's energies can be several meV off.", "The magnetic order is undecided, since the lowest states are too close to rank with confidence. One of them has opposed spins and no net moment, and the values are for another.", "This is the lowest state found from 13 collinear starts. The list's distances and energies, per Cm, are from rougher runs with fewer k-points, on the structure relaxed from parallel spins. With the full k-points, and relaxed only where that promised a gain, the best other state lies 2.7 meV per Cm higher. The list leaves out further states, from +64 up.", "It is a half-metal, with its gap in the minority spin. r²SCAN puts the filled 5f levels of curium too high and the empty ones too low, which can close a gap, and then makes its magnetic order and spin polarisation unreliable."]}}